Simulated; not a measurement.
{"formula": "ZnS", "space_group": "R3m", "property": "point defect", "of": {"defect": "S vacancy", "site": ["S", "3a", 0, 0, 0.5834]}, "method": {"name": "HSE06 supercell at one k-point, with the atoms held where r²SCAN left them after a search in PBEsol, and corrected for its size", "program": "VASP 6.6.1, with our DFT code for the band gap and the permittivities, and pydefect 0.10.1 for the correction", "known_error": "Seven anion vacancies' levels were 0.5 eV from measured ones on average."}, "notes": ["The remaining notes are on the crystal's structure and ground state.", "The gap in r²SCAN is typically 20 to 30% too narrow, by our tests."], "caution": "Some of these results are doubtful; see the notes after them.", "structure": {"cell": {"a": 3.807, "c": 46.802}, "sites": [["Zn", "3a", 0, 0, 0], ["Zn", "3a", 0, 0, 0.1334], ["Zn", "3a", 0, 0, 0.2667], ["Zn", "3a", 0, 0, 0.4001], ["Zn", "3a", 0, 0, 0.5335], ["S", "3a", 0, 0, 0.0499], ["S", "3a", 0, 0, 0.1833], ["S", "3a", 0, 0, 0.3166], ["S", "3a", 0, 0, 0.45], ["S", "3a", 0, 0, 0.5834]], "relaxed_in": "r²SCAN", "starting_structure": "a measured one from the Crystallography Open Database"}, "values": {"host_band_gap_eV": 3.42, "stable_charges": [2, 0, -1, -2], "transition_levels": [{"charges": "+2/0", "above_valence_band_eV": 1.58, "below_conduction_band_eV": 1.84}, {"charges": "0/-1", "above_valence_band_eV": 3.1, "below_conduction_band_eV": 0.32}, {"charges": "-1/-2", "above_valence_band_eV": 3.14, "below_conduction_band_eV": 0.28}]}, "ground_state": {"method": "r²SCAN", "program": "our DFT code", "energy_above_hull_meV_per_atom": 0, "magnetic_order": "none"}, "notes_on_the_results": {"notes": ["Charges from +2 to −2 were calculated, in a supercell of 70 atoms whose images lie 10.1 Å apart. There, at one k-point, VASP relaxed 15 defect structures with PBEsol, and then, with r²SCAN, the best at each charge that the defect held. A relaxation stops, often at its first step in the second functional, once it is predicted to gain under 4 meV more in the first or 8 meV in the second, and that gain is counted. One that runs out of steps may have up to 50 meV left. The size correction (after Kumagai and Oba) uses a static permittivity of 8.3 to 8.7 by axis. Of three sites it is on the one that is lowest at a charge of +2, by 0.03 and 0.04 eV in PBEsol. Its other charges were started only there, and on another site its levels may differ. Of the five sites that S has, only three were calculated.", "VASP then ran HSE06 on five of the defect's structures and on the perfect cell, with the atoms held. Those are the states that were stable in r²SCAN or might become so, and the hybrid hasn't tested any other charge. The valence-band top is the perfect cell's highest level, moved by r²SCAN's step from its k-point to the true top, and the gap of 3.4 eV is HSE06's by our DFT code.", "As the Fermi level rises through the gap, the defect's charge goes from +2 to 0, then −1, then −2. (+2/0) lies 1.58 eV above the valence-band top and 1.84 eV below the conduction-band bottom. It takes more than one electron at once (negative U), and there the charge +1 lies 0.41 eV higher. (0/−1) lies 3.10 eV above the valence-band top and 0.32 eV below the conduction-band bottom. (−1/−2) lies 3.14 eV above the valence-band top and 0.28 eV below the conduction-band bottom.", "Counting from the valence-band top, the study from r²SCAN's energies, in the same gap, has (+2/0) at 1.58 eV; (0/−1) at 2.97 eV; (−1/−2) at 2.98 eV.", "At a charge of +2, its 4 nearest Zn (at first 2.33 Å away) move about 0.6 Å outwards. At a charge of 0, its 4 nearest Zn (at first 2.33 Å away) move by up to 0.5 Å outwards and 0.5 Å inwards. At a charge of −1, with one unpaired electron and 62% of the atoms' spin on four Zn, its 4 nearest Zn (at first 2.33 Å away) move about 0.45 Å inwards. At a charge of −2, its 4 nearest Zn (at first 2.33 Å away) move about 0.5 Å inwards.", "So near the conduction-band bottom, and at so high a charge, (−1/−2) may not lie in the gap at all, given the error of the correction for the cell's size.", "The charge −1 is stable by only 0.02 eV, which is within this method's error, so it may not be stable at all. HSE06 often makes so wide a gap too narrow, by a few tenths of an eV or, in the widest, by over 2 eV, so levels may lie further from one edge or both than is given, and one just inside the true gap may be missed.", "Another form of this crystal is 2 meV per atom lower, so this one may be unstable to a distortion that this supercell can't hold."]}, "run_times": {"this_property": ["Our DFT code, r²SCAN single point (10 atoms, 64 k-points): 6 s on 4 vCPUs (Intel Xeon).", "Our DFT code, HSE06 single point (10 atoms, 64 k-points): 31 s on 16 vCPUs (Intel Xeon).", "Our DFT code, r²SCAN single point with band energies (10 atoms, 121 k-points, bands at 4 k-points): 17 s on 4 vCPUs (Intel Xeon).", "Our DFT code, r²SCAN DFPT Γ-point phonons, permittivity and Born charges with their ground state (10 atoms, 100 k-points, 240-point k-mesh for the field's response in a reduced basis): 8.2 min on 16 vCPUs (Intel Xeon).", "pydefect, finite-size charge corrections, 20 runs: 2 to 3 s each on 4 vCPUs (AMD EPYC), summing to 49 s.", "Its runs, timed or not, include those on the perfect crystal, and the semilocal search for the defect's structures."]}}